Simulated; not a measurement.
{"formula": "ZnS", "space_group": "R3m", "property": "electric field gradients and quadrupole couplings", "method": {"name": "r²SCAN", "program": "dft", "known_error": "In our tests on 74 crystals, 83 quadrupole couplings of various elements lay typically 10% from the measured ones, and within 25% four times in five, though small ones can be far off."}, "notes": ["The gradients are for atoms at rest. Vzz is the tensor's principal value of largest size. A coupling is the size of eQVzz/h, for the isotope's tabulated quadrupole moment Q (Stone, IAEA, INDC(NDS)-0833, 2021). A site's number counts its element's sites in the structure's order.", "The remaining notes are on the crystal's structure and ground state.", "A crystal with this formula and space group has been made, but this one began from another, predicted structure, and needn't have the same arrangement of atoms.", "The gap in r²SCAN is typically 20 to 30% too narrow, by our tests."], "values": {"sites": {"Zn1": {"Vzz_1e21_V_per_m2": -0.012, "asymmetry": 0.0, "Vzz_axis": "along c (towards a neighbouring S)", "isotope": "67Zn", "quadrupole_coupling_size_MHz": 0.035, "highest_NQR_line_MHz": 0.01}, "Zn2": {"Vzz_1e21_V_per_m2": 0.09, "asymmetry": 0.0, "Vzz_axis": "along c (towards a neighbouring S)", "isotope": "67Zn", "quadrupole_coupling_size_MHz": 0.264, "highest_NQR_line_MHz": 0.079}, "Zn3": {"Vzz_1e21_V_per_m2": -0.006, "asymmetry": 0.0, "Vzz_axis": "along c (towards a neighbouring S)", "isotope": "67Zn", "quadrupole_coupling_size_MHz": 0.017, "highest_NQR_line_MHz": 0.005}, "S1": {"Vzz_1e21_V_per_m2": 0.29, "asymmetry": 0.0, "isotope": "33S", "quadrupole_coupling_size_MHz": 0.493, "highest_NQR_line_MHz": 0.246}, "S2": {"Vzz_1e21_V_per_m2": 0.099, "asymmetry": 0.0, "isotope": "33S", "quadrupole_coupling_size_MHz": 0.166, "highest_NQR_line_MHz": 0.083}, "S3": {"Vzz_1e21_V_per_m2": 0.23, "asymmetry": 0.0, "isotope": "33S", "quadrupole_coupling_size_MHz": 0.387, "highest_NQR_line_MHz": 0.194}}}, "structure": {"cell": {"a": 3.808, "c": 28.07}, "sites": [["Zn", "3a", 0, 0, 0], ["Zn", "3a", 0, 0, 0.2223], ["Zn", "3a", 0, 0, 0.4446], ["S", "3a", 0, 0, 0.0833], ["S", "3a", 0, 0, 0.3054], ["S", "3a", 0, 0, 0.5278]], "relaxed_in": "r²SCAN", "starting_structure": "a calculated one from the Materials Project"}, "ground_state": {"method": "r²SCAN", "program": "dft", "energy_above_hull_meV_per_atom": 0, "magnetic_order": "none"}, "run_times": {"this_property": ["r²SCAN single point with electric field gradients (6 atoms, 432 k-points): 9 s on 4 vCPUs (Intel Xeon)."]}}